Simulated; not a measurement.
{"formula": "CoMnP2O7", "space_group": "P1", "property": "surface energy and band edges", "of": {"face": "(0 1 -1)", "terminations": ["Co, with 2 O at 0.32 Å beneath it as cut", "Mn, with 2 O at 0.38 Å beneath it as cut"]}, "method": {"name": "r²SCAN+U (U = 2.3 eV on Co and 1.7 eV on Mn) on a slab", "program": "dft"}, "notes": ["The cut breaks 6.9 Co–O (2.05 to 2.10 Å) and 6.9 Mn–O (2.13 Å) bonds per nm², for the two new faces together.", "The slab's two sides differ, so its energy and stress are their means, and any pair of numbers is in the order of the terminations.", "With a U, the d or f electrons at a face may have several states, and no other was sought.", "The slab is bare and stoichiometric. A learned potential (PET-OMat) chose its cut.", "The remaining notes are on the crystal's structure and ground state.", "In our tests on oxides, the gap in r²SCAN with a U missed measured ones by 0.5 eV on average, and was about as often too wide as too narrow.", "r²SCAN+U can choose the wrong magnetic order, or give one to a crystal that really has none.", "With a U, an order of the d orbitals can distort a crystal far more than it really does."], "caution": "Some of these results are doubtful; see the notes after them.", "values": {"mean_surface_energy_J_per_m2": null, "ionisation_energy_eV": null, "electron_affinity_eV": null}, "structure": {"cell": {"a": 4.523, "b": 5.331, "c": 5.371, "alpha": 104.15, "beta": 97.62, "gamma": 97.77}, "sites": [["Co", "1a", 0, 0, 0], ["Mn", "1a", 0.0083, 0.3798, 0.6178], ["P", "1a", 0.411, 0.9018, 0.5361], ["P", "1a", 0.5932, 0.4679, 0.1055], ["O", "1a", 0.2167, 0.7808, 0.7037], ["O", "1a", 0.2377, 0.0511, 0.3769], ["O", "1a", 0.2931, 0.315, 0.9415], ["O", "1a", 0.4991, 0.6512, 0.3523], ["O", "1a", 0.7135, 0.0638, 0.6866], ["O", "1a", 0.7689, 0.6305, 0.96], ["O", "1a", 0.7861, 0.2983, 0.2243]], "relaxed_in": "r²SCAN+U (U = 2.3 eV on Co and 1.7 eV on Mn)", "starting_structure": "a calculated one from the Open Quantum Materials Database", "slab": {"atoms": 110, "thickness_A": 21.1, "surface_cell": {"a": 7.12, "b": 8.76, "gamma": 111.4}}}, "ground_state": {"method": "r²SCAN+U", "program": "dft", "energy_above_hull_meV_per_atom": 2, "magnetic_order": "antiferromagnetic"}, "notes_on_the_results": {"notes": ["As cut, the slab has an electric field inside, from a polar cut or from charge that passes between its sides, and it wasn't relaxed. Another termination of this face needn't have one. Such a field tilts a slab's levels, and makes its energy depend on its thickness. So its figures are unreliable, and none is given as a value.", "The remaining notes are on the crystal's structure and ground state.", "The crystal's structure is within 0.1 Å of space group C2.", "The crystal's relaxation began in space group C2 with 11 atoms in the primitive cell, and didn't keep that symmetry."], "on_the_method": {"known_error": "None applies, since it gives no value."}}, "run_times": {"this_property": ["The learned potential PET-OMat, first guess at the structure, which DFT may not use (22 atoms): 9 s on 4 vCPUs (Intel Xeon).", "The learned potential PET-OMat, screening and relaxations of candidate slabs, 7 runs: from 2.7 min (at most 96 atoms, 1 face) to 9.5 min (at most 96 atoms, 13 faces) on 16 vCPUs, summing to 30 min.", "r²SCAN+U single point, 22 runs (spin-polarised): from 14 s (22 atoms, 48 k-points) to 29 min (110 atoms, 48 k-points, cell with vacuum) on 16 vCPUs (AMD EPYC), summing to 1.7 h.", "r²SCAN+U single point (132 atoms, 55 k-points, spin-polarised, cell with vacuum): 50 min on 32 vCPUs (AMD EPYC).", "r²SCAN+U relaxation in a fixed cell, 7 runs (spin-polarised): from 34 s (22 atoms, 48 k-points, 6 steps) to 14 min (132 atoms, 8 k-points, cell with vacuum, 10 steps) on 16 vCPUs (AMD EPYC), summing to 36 min.", "r²SCAN+U single point with band energies, 2 runs (spin-polarised): 12 s (22 atoms, 36 k-points, bands at 1 k-point) and 9.2 min (132 atoms, 8 k-points, bands at 22 k-points, cell with vacuum) on 16 vCPUs (AMD EPYC).", "r²SCAN+U single point with band energies (22 atoms, 24 k-points, bands at 1 k-point, spin-polarised): 22 s on 4 vCPUs (AMD EPYC).", "HSE06 single point with band energies (22 atoms, 24 k-points, bands at 2 k-points, spin-polarised): 60 s on 16 vCPUs (AMD EPYC).", "Together these used 74 vCPU-hours.", "These runs were for 8 cuts of its faces together."]}}